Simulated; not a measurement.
{"formula": "U3PuN4", "space_group": "Cmmm", "property": "band gap", "method": {"name": "HSE06, without phonons or spin–orbit coupling", "program": "dft", "known_error": "In our tests HSE06 gave no result for about one crystal in 500."}, "notes": ["The remaining notes are on the crystal's structure and ground state.", "A partly filled 5f shell has several states in r²SCAN, and a calculation can end in one that is up to 0.1 eV per atom above the lowest, with another gap and another ranking of the magnetic orders. In our tests, r²SCAN's volumes for metals with moments on uranium, plutonium or americium ran from 6% too small to 15% too large. In our tests against measurement, r²SCAN bound U₂N₃ too strongly, by 0.12 to 0.15 eV per atom, though it had UN's formation energy right.", "The ground state's moments on uranium and plutonium are the spins alone, without the orbital moments that spin–orbit coupling brings. The real moments on uranium and plutonium, and their order, may be quite different, and in many such metals they vanish.", "r²SCAN can give a metal moments that are too large, or that the real one lacks, and can choose the wrong order."], "caution": "The crystal's structure or ground state is in some doubt; see the notes after the results.", "values": {"band_gap_eV": null}, "structure": {"cell": {"a": 7.037, "b": 9.838, "c": 3.441}, "sites": [["U", "2a", 0, 0, 0], ["U", "4f", 0.25, 0.25, 0.5], ["Pu", "2b", 0.5, 0, 0], ["N", "4h", 0.238, 0, 0.5], ["N", "4i", 0, 0.245, 0]], "relaxed_in": "r²SCAN", "starting_structure": "a calculated one from the Alexandria database"}, "ground_state": {"method": "r²SCAN", "program": "dft", "energy_above_hull_meV_per_atom": 8, "band_gap_eV": 0.0, "band_gap_with_spin_orbit_eV": 0.0, "magnetic_order": "ferrimagnetic"}, "notes_on_the_results": {"notes": ["HSE06 gave no result. The electrons did not reach self-consistency.", "The remaining notes are on the crystal's structure and ground state.", "In its magnetic order, a distortion strains the crystal by up to 1.7%, which is averaged out in the structure that is given.", "DFT can miss strong correlation in the 5f bands of uranium and plutonium, so the real states at the Fermi level may be quite different.", "Spin–orbit coupling takes the ground state's density of states at the Fermi level from 0.64 to 0.80 per eV per atom. So large a change may come from a sharp peak, and is then unreliable."]}, "run_times": {"this_property": ["HSE06 single point with band energies, with its SCF unconverged, 8 runs (8 atoms, 128 k-points, bands at 6 k-points, spin-polarised): 81 s to 4.4 min each on 16 vCPUs (Intel Xeon), summing to 23 min.", "PBEsol+U single point, 3 runs (8 atoms, 30 k-points, spin-polarised): 17 s to 1.7 min each on 4 vCPUs (Intel Xeon), summing to 2.2 min.", "PBEsol+U search for the lowest filling of the orbitals (8 atoms, 30 k-points, spin-polarised, light settings): 4.0 min on 4 vCPUs (Intel Xeon).", "Together these used 6.6 vCPU-hours."]}}